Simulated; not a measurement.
{"formula": "ThIrGa", "space_group": "P-62m", "property": "Bader charges", "method": {"name": "r²SCAN, with Bader's analysis of the density", "program": "our DFT code", "known_error": "In our tests on over 100 crystals, our DFT code's and VASP's mean charges of an element differed by 0.01 e in the median, and by about 0.3 e at most, in perchlorates, where our DFT code's match a calculation with all the electrons."}, "notes": ["Sites are numbered by element in the order of the structure's list, and are given only where an element's atoms differ by 0.05 e or more.", "A Bader charge is not an oxidation state: in a salt it's usually smaller, and in an alloy it also counts how the atoms share the space.", "Our own script averages the atoms' charges, and gives any maximum of the density on a bond between two like atoms of a non-metal or metalloid to those atoms.", "Electrons between the atoms, as in an electride, count as an atom's unless the density has a maximum there.", "The values leave out spin–orbit coupling."], "caution": "The crystal's structure or ground state is in some doubt; see the notes after the results.", "values": {"mean_charges_e": {"Th": 1.72, "Ir": -1.77, "Ga": 0.05}, "charges_of_unlike_sites_e": {"Ir1": -1.68, "Ir2": -1.82}, "mean_basin_volumes_Å3": {"Th": 21.2, "Ir": 24.5, "Ga": 16.0}}, "structure": {"cell": {"a": 7.223, "c": 4.093}, "sites": [["Th", "3f", 0.416, 0, 0], ["Ir", "1a", 0, 0, 0], ["Ir", "2d", "1/3", "2/3", 0.5], ["Ga", "3g", 0.7677, 0, 0.5]], "relaxed_in": "r²SCAN", "starting_structure": "a calculated one from the Materials Project"}, "ground_state": {"method": "r²SCAN", "program": "our DFT code", "energy_above_hull_meV_per_atom": 0, "magnetic_order": "none"}, "notes_on_the_results": {"notes": ["The remaining notes are on the crystal's structure and ground state.", "Learned potentials relaxed some other structures of this formula and put them higher, and DFT didn't calculate them, so one may still be lower."]}, "run_times": {"this_property": ["Our DFT code, r²SCAN single point with Bader charges (9 atoms, 588 k-points): 24 s on 4 vCPUs (AMD EPYC)."]}}